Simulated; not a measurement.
{"series": "Ions by the loss of F from InF₃₋ₙIₙ, in the gas", "what_changes": "the number of F ligands that I replaces, n", "about": "These values are gathered from the members' own records, and the series may have further members that aren't given here. A pair of members is compared in the methods that have both. The methods disagree on it if two put it in opposite orders, each by more than any stated margin, and it's otherwise too close to tell if one is within that margin. Signs are counted likewise. A percentage is null where the mean size is within the margin. Agreement between methods doesn't show that they're right.", "quantities": [{"quantity": "the threshold at 0 K of dissociative attachment, with the electron on what is lost, in eV", "methods_and_checks": ["A threshold is the least energy that an electron has to bring for the parts at rest, with no barrier or resonance calculated, and a negative one means that the step gives out energy. Single points in PySCF, in a triple-zeta basis with diffuse functions (quadruple zeta for CCSD(T)), on ωB97X-D3(BJ) structures, with a shared spin–orbit shift and, unless the value is vertical, zero-point energy. A member may never have been made. Each ion has the lowest form that any start reached. Other isomers weren't searched for, and may lie lower. Thresholds of attachment aren't checked against measurements."], "members": [{"member": "e⁻ + InF3 → InF2 + F⁻", "ωB97M-V": 1.02, "PBE0-D3(BJ)": 0.96, "r²SCAN-D4": 0.99, "B2GP-PLYP-D3(BJ)": 0.95, "CCSD(T)": 1.09}, {"member": "e⁻ + InF2I → InFI + F⁻", "ωB97M-V": 1.09, "PBE0-D3(BJ)": 1.02, "r²SCAN-D4": 1.06, "B2GP-PLYP-D3(BJ)": 0.99, "CCSD(T)": 1.13}, {"member": "e⁻ + InFI2 → InI2 + F⁻", "ωB97M-V": 1.13, "PBE0-D3(BJ)": 1.05, "r²SCAN-D4": 1.11, "B2GP-PLYP-D3(BJ)": 1.01, "CCSD(T)": 1.16}], "agreement": {"margin": 0.05, "all methods": {"on_each_member's_sign": {"agree": 3, "disagree": 0}, "on_each_pair's_order": {"agree": 1, "disagree": 0, "too_close_to_tell": 2}}, "PBE0-D3(BJ) against ωB97M-V": {"on_each_member's_sign": {"agree": 3, "disagree": 0}, "on_each_pair's_order": {"agree": 2, "disagree": 0, "too_close_to_tell": 1}, "mean_difference": -0.07, "mean_absolute_difference_as_percent_of_the_mean_size": 6.5, "mean_absolute_difference_in_changes_between_members_as_percent_of_their_mean_size": 18.2}, "r²SCAN-D4 against ωB97M-V": {"on_each_member's_sign": {"agree": 3, "disagree": 0}, "on_each_pair's_order": {"agree": 2, "disagree": 0, "too_close_to_tell": 1}, "mean_difference": -0.0267, "mean_absolute_difference_as_percent_of_the_mean_size": 2.5, "mean_absolute_difference_in_changes_between_members_as_percent_of_their_mean_size": 9.1}, "B2GP-PLYP-D3(BJ) against ωB97M-V": {"on_each_member's_sign": {"agree": 3, "disagree": 0}, "on_each_pair's_order": {"agree": 1, "disagree": 0, "too_close_to_tell": 2}, "mean_difference": -0.0967, "mean_absolute_difference_as_percent_of_the_mean_size": 9.0, "mean_absolute_difference_in_changes_between_members_as_percent_of_their_mean_size": 45.5}, "CCSD(T) against ωB97M-V": {"on_each_member's_sign": {"agree": 3, "disagree": 0}, "on_each_pair's_order": {"agree": 1, "disagree": 0, "too_close_to_tell": 2}, "mean_difference": 0.0467, "mean_absolute_difference_as_percent_of_the_mean_size": 4.3, "mean_absolute_difference_in_changes_between_members_as_percent_of_their_mean_size": 36.4}}}, {"quantity": "the threshold at 0 K of dissociative ionisation, in eV", "methods_and_checks": ["A threshold is the least energy that an electron has to bring for the parts at rest, with no barrier or resonance calculated, and a negative one means that the step gives out energy. Single points in PySCF, in a triple-zeta basis with diffuse functions (quadruple zeta for CCSD(T)), on ωB97X-D3(BJ) structures, with a shared spin–orbit shift and, unless the value is vertical, zero-point energy. A member may never have been made. Each ion has the lowest form that any start reached. Other isomers weren't searched for, and may lie lower. The check that follows covers only the members that are marked as within it. On 16 measured thresholds of dissociative ionisation (of halomethanes, three hydrides and three carbonyls), ωB97M-V is off by a mean of 0.25 eV (2.1%), which passes the limit of 3% that was set beforehand, as do its trends."], "members": [{"member": "e⁻ + InF3 → InF2⁺ + F + 2 e⁻", "ωB97M-V": 13.34, "PBE0-D3(BJ)": 13.22, "r²SCAN-D4": 13.37, "B2GP-PLYP-D3(BJ)": 13.35, "CCSD(T)": 13.44}, {"member": "e⁻ + InF2I → InFI⁺ + F + 2 e⁻", "ωB97M-V": 12.45, "PBE0-D3(BJ)": 12.3, "r²SCAN-D4": 12.49, "B2GP-PLYP-D3(BJ)": 12.37, "CCSD(T)": 12.51}, {"member": "e⁻ + InFI2 → InI2⁺ + F + 2 e⁻", "ωB97M-V": 11.86, "PBE0-D3(BJ)": 11.68, "r²SCAN-D4": 11.89, "B2GP-PLYP-D3(BJ)": 11.7, "CCSD(T)": 11.87}], "agreement": {"margin": 0.05, "all methods": {"on_each_member's_sign": {"agree": 3, "disagree": 0}, "on_each_pair's_order": {"agree": 3, "disagree": 0}}, "PBE0-D3(BJ) against ωB97M-V": {"on_each_member's_sign": {"agree": 3, "disagree": 0}, "on_each_pair's_order": {"agree": 3, "disagree": 0}, "mean_difference": -0.15, "mean_absolute_difference_as_percent_of_the_mean_size": 1.2, "mean_absolute_difference_in_changes_between_members_as_percent_of_their_mean_size": 4.1}, "r²SCAN-D4 against ωB97M-V": {"on_each_member's_sign": {"agree": 3, "disagree": 0}, "on_each_pair's_order": {"agree": 3, "disagree": 0}, "mean_difference": 0.0333, "mean_absolute_difference_as_percent_of_the_mean_size": 0.3, "mean_absolute_difference_in_changes_between_members_as_percent_of_their_mean_size": 0.7}, "B2GP-PLYP-D3(BJ) against ωB97M-V": {"on_each_member's_sign": {"agree": 3, "disagree": 0}, "on_each_pair's_order": {"agree": 3, "disagree": 0}, "mean_difference": -0.0767, "mean_absolute_difference_as_percent_of_the_mean_size": 0.7, "mean_absolute_difference_in_changes_between_members_as_percent_of_their_mean_size": 11.5}, "CCSD(T) against ωB97M-V": {"on_each_member's_sign": {"agree": 3, "disagree": 0}, "on_each_pair's_order": {"agree": 3, "disagree": 0}, "mean_difference": 0.0567, "mean_absolute_difference_as_percent_of_the_mean_size": 0.5, "mean_absolute_difference_in_changes_between_members_as_percent_of_their_mean_size": 6.1}}}, {"quantity": "the threshold at 0 K of dissociative attachment, with the electron on what remains, in eV", "methods_and_checks": ["A threshold is the least energy that an electron has to bring for the parts at rest, with no barrier or resonance calculated, and a negative one means that the step gives out energy. Single points in PySCF, in a triple-zeta basis with diffuse functions (quadruple zeta for CCSD(T)), on ωB97X-D3(BJ) structures, with a shared spin–orbit shift and, unless the value is vertical, zero-point energy. A member may never have been made. Each ion has the lowest form that any start reached. Other isomers weren't searched for, and may lie lower. Thresholds of attachment aren't checked against measurements."], "members": [{"member": "e⁻ + InF3 → InF2⁻ + F", "ωB97M-V": 1.19, "PBE0-D3(BJ)": 1.11, "r²SCAN-D4": 1.24, "B2GP-PLYP-D3(BJ)": 1.09, "CCSD(T)": 1.21}, {"member": "e⁻ + InF2I → InFI⁻ + F", "ωB97M-V": 1.18, "PBE0-D3(BJ)": 1.1, "r²SCAN-D4": 1.23, "B2GP-PLYP-D3(BJ)": 1.1, "CCSD(T)": 1.2}, {"member": "e⁻ + InFI2 → InI2⁻ + F", "ωB97M-V": 1.18, "PBE0-D3(BJ)": 1.08, "r²SCAN-D4": 1.23, "B2GP-PLYP-D3(BJ)": 1.1, "CCSD(T)": 1.19}], "agreement": {"margin": 0.05, "all methods": {"on_each_member's_sign": {"agree": 3, "disagree": 0}, "on_each_pair's_order": {"agree": 0, "disagree": 0, "too_close_to_tell": 3}}, "PBE0-D3(BJ) against ωB97M-V": {"on_each_member's_sign": {"agree": 3, "disagree": 0}, "on_each_pair's_order": {"agree": 0, "disagree": 0, "too_close_to_tell": 3}, "mean_difference": -0.0867, "mean_absolute_difference_as_percent_of_the_mean_size": 7.3, "mean_absolute_difference_in_changes_between_members_as_percent_of_their_mean_size": null}, "r²SCAN-D4 against ωB97M-V": {"on_each_member's_sign": {"agree": 3, "disagree": 0}, "on_each_pair's_order": {"agree": 0, "disagree": 0, "too_close_to_tell": 3}, "mean_difference": 0.05, "mean_absolute_difference_as_percent_of_the_mean_size": 4.2, "mean_absolute_difference_in_changes_between_members_as_percent_of_their_mean_size": null}, "B2GP-PLYP-D3(BJ) against ωB97M-V": {"on_each_member's_sign": {"agree": 3, "disagree": 0}, "on_each_pair's_order": {"agree": 0, "disagree": 0, "too_close_to_tell": 3}, "mean_difference": -0.0867, "mean_absolute_difference_as_percent_of_the_mean_size": 7.3, "mean_absolute_difference_in_changes_between_members_as_percent_of_their_mean_size": null}, "CCSD(T) against ωB97M-V": {"on_each_member's_sign": {"agree": 3, "disagree": 0}, "on_each_pair's_order": {"agree": 0, "disagree": 0, "too_close_to_tell": 3}, "mean_difference": 0.0167, "mean_absolute_difference_as_percent_of_the_mean_size": 1.4, "mean_absolute_difference_in_changes_between_members_as_percent_of_their_mean_size": null}}}]}